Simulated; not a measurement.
{"formula": "K2CaCeO4", "space_group": "P2/m", "property": "effective masses", "method": {"name": "r²SCAN without spin–orbit coupling or phonons, as the bare bands' conductivity masses, averaged over each edge's carriers at 300 K", "program": "The DFT code and BoltzTraP2 26.3.1"}, "notes": ["A carrier's mass is the harmonic mean over directions.", "The distance to the next band is the least at one k-point, among the states within 0.1 eV of the edge.", "A density-of-states mass gives the effective density of states at 300 K, and can lie under the conductivity mass where a band isn't parabolic.", "Values are capped at 50 mₑ. A heavier mass is only rough, and the interpolation's noise can make it far too light.", "Coordinates of k are in the reciprocal axes of the conventional cell.", "The remaining notes are on the crystal's structure and ground state.", "The gap in r²SCAN is typically 20 to 30% too narrow, by our tests."], "caution": "Some of these results are doubtful; see the notes after them.", "values": {"electron_mass_mₑ": 29, "electron_masses_by_direction_mₑ": {"along b": 10, "at 7° from c": "over 50", "at 7° from the normal to the bc plane": "over 50"}, "electron_density_of_states_mass_mₑ": 21, "effective_density_of_conduction_states_at_300_K_per_cm3": 2.4e+21, "conduction_bottom_at": "zone-boundary point k = (0.5, 0, −0.5)", "distance_to_the_next_conduction_band_eV": 0.14, "hole_mass_mₑ": 2.8, "hole_masses_by_direction_mₑ": {"at 14° from [10−1]": 1.3, "along b": 5.1, "at 10° from [101]": 8.2}, "hole_density_of_states_mass_mₑ": 3.3, "effective_density_of_valence_states_at_300_K_per_cm3": 1.5e+20, "valence_top_at": "zone-boundary point k = (0.5, 0.5, −0.5)", "distance_to_the_next_valence_band_eV": 0.29}, "structure": {"cell": {"a": 6.021, "b": 3.567, "c": 6.478, "beta": 107.92}, "sites": [["K", "1a", 0, 0, 0], ["K", "1e", 0.5, 0.5, 0], ["Ca", "1f", 0, 0.5, 0.5], ["Ce", "1g", 0.5, 0, 0.5], ["O", "2m", 0.2505, 0, 0.6863], ["O", "2n", 0.2811, 0.5, 0.309]], "relaxed_in": "r²SCAN", "starting_structure": "a calculated one from the Alexandria database"}, "ground_state": {"method": "r²SCAN", "program": "dft", "energy_above_hull_meV_per_atom": 2, "magnetic_order": "none"}, "notes_on_the_results": {"notes": ["Electrons, whose edge lies at the zone-boundary point k = (0.5, 0, −0.5): 10.5 mₑ along b, 160 at 7° from c and 350 at 7° from the normal to the bc plane, with a harmonic mean of 28.7. Their density-of-states mass, with all bands and valleys, is 20.8 mₑ. At the edge's own wavevector, the next band lies 0.20 eV higher. Among the states within 0.1 eV of the edge, that vertical distance falls to about 0.14 eV.", "HSE06 puts the conduction bottom at zone-boundary point k = (0.5, 0.5, −0.5), so the electrons' masses may differ from these.", "The conduction band may be cerium's 4f, which r²SCAN misplaces."], "on_the_method": {"known_error": "We have no test on bands as narrow as its electrons', whose masses depend strongly on the functional, and whose real carriers often hop as small polarons."}}, "run_times": {"this_property": ["r²SCAN single point with band energies (8 atoms, 72 k-points, bands at 113 k-points): 14 s on 4 vCPUs (Intel Xeon).", "r²SCAN single point with band energies, 4 runs (8 atoms, 72 k-points): from 5 s (bands at 305 k-points) to 14 s (bands at 320 k-points) on 16 vCPUs (Intel Xeon), summing to 43 s.", "BoltzTraP2, band interpolation and Boltzmann transport (8 atoms, 7 bands, 584 irreducible k-points): 9 s on 4 vCPUs (AMD EPYC).", "Together these used 13 vCPU-minutes."]}}